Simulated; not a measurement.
{"formula": "SrRh2PdGa4", "space_group": "R-3m", "property": "electric field gradients and quadrupole couplings", "method": {"name": "r²SCAN", "program": "dft", "known_error": "In our tests on 74 crystals, 83 quadrupole couplings of various elements lay typically 10% from the measured ones, and within 25% four times in five, though small ones can be far off."}, "notes": ["The gradients are for atoms at rest. Vzz is the tensor's principal value of largest size. A coupling is the size of eQVzz/h, for the isotope's tabulated quadrupole moment Q (Stone, IAEA, INDC(NDS)-0833, 2021). A site's number counts its element's sites in the structure's order."], "caution": "Some of these results are doubtful; see the notes after them.", "values": {"sites": {"Sr": {"Vzz_1e21_V_per_m2": 0.65, "asymmetry": 0.0, "isotope": "87Sr", "quadrupole_coupling_size_MHz": 4.76, "highest_NQR_line_MHz": 0.793}, "Rh": {"Vzz_1e21_V_per_m2": null}, "Pd": {"Vzz_1e21_V_per_m2": null}, "Ga1": {"Vzz_1e21_V_per_m2": 4.87, "asymmetry": 0.0, "Vzz_axis": "along c (towards a neighbouring Rh)", "isotope": "69Ga", "quadrupole_coupling_size_MHz": 20.1, "highest_NQR_line_MHz": 10.1}, "Ga2": {"Vzz_1e21_V_per_m2": -1.09, "asymmetry": 0.0, "Vzz_axis": "along c (towards a neighbouring Pd)", "isotope": "69Ga", "quadrupole_coupling_size_MHz": 4.5, "highest_NQR_line_MHz": 2.25}}}, "structure": {"cell": {"a": 4.234, "c": 27.978}, "sites": [["Sr", "3a", 0, 0, 0], ["Rh", "6c", 0, 0, 0.2262], ["Pd", "3b", 0, 0, 0.5], ["Ga", "6c", 0, 0, 0.1314], ["Ga", "6c", 0, 0, 0.4072]], "relaxed_in": "r²SCAN", "starting_structure": "a calculated one from the Alexandria database"}, "ground_state": {"method": "r²SCAN", "program": "dft", "energy_above_hull_meV_per_atom": 93, "magnetic_order": "none"}, "notes_on_the_results": {"notes": ["In 10²¹ V/m², Vzz comes out as −0.43 (asymmetry 0.00) at Rh and −0.37 (asymmetry 0.00) at Pd. That isn't given as a value, since it changes much with the k-points.", "At Ga2, a coarser mesh of k-points changes the gradient by 12%.", "By Löwdin's projections, Ga1's p orbital along the axis of Vzz holds 0.64 electrons, and the two across it 0.74 each on average; Ga2's p orbital along the axis of Vzz holds 0.77 electrons, and the two across it 0.69 each on average. These counts move charge from anions to cations, so they compare only between sites with like neighbours, and to about 0.03 electron. In our tests an imbalance of under 0.2 electron followed the gradient poorly.", "At Sr, a coarser mesh of k-points may change the gradient by up to a quarter, or by 0.04 × 10²¹ V/m² where it is small."]}, "run_times": {"this_property": ["r²SCAN single point with electric field gradients (8 atoms, 3,267 k-points): 10 s on 16 vCPUs (AMD EPYC).", "r²SCAN single point with electric field gradients (8 atoms, 1,350 k-points): 19 s on 4 vCPUs (AMD EPYC).", "r²SCAN single point (8 atoms, 722 k-points): 19 s on 4 vCPUs (AMD EPYC).", "Together these used 5.2 vCPU-minutes."]}}